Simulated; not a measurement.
{"fragment": "cyclo[C(CH3)(SiH)CHCHCHCH]", "formula": "SiC6H8", "face": "PtSi(011)", "about": "Part of a network of reactions for the thermal atomic layer deposition of PtSi on itself. The slab was cut from the crystal at rev-vdW-DF2's lattice (a = 5.657, b = 3.626, c = 5.967 Å), and is 8.2 Å thick, with its lowest 50% of atoms held and Si outermost. In rev-vdW-DF2 it had the lowest surface energy of 37 endings of 9 low-index faces that aren't polar, each in its smallest cell, at chemical potentials midway between those of the film's equilibria with its two neighbouring solids. In rev-vdW-DF2's tests of this slab with Cl, CO and an adatom, a finer k-mesh than the energies' moved an energy of adsorption by up to 0.02 eV (1.4%), and more held layers by 0.11 eV (9.7%), where the percentages are of those energies' mean size.", "method": "Plane-wave PAW DFT. rev-vdW-DF2 made the structures and vibrations, from starts that learned potentials proposed, and r²SCAN+rVV10, optB88-vdW and RPBE are single points on those structures. optB88-vdW is close kin to rev-vdW-DF2, so their agreement shows little, and RPBE has no dispersion, so it binds large fragments too weakly. A star marks what is adsorbed. Each fragment is alone in its cell on a clean face, where a film that grows is crowded and rough. Energies are electronic, with no zero-point energy unless they say so. The slab is Pt48Si48, with its lowest 48 atoms held, in a cell of 1.58 nm² by 25 Å, with a dipole correction. Its k-mesh is 2×2 shifted for structures and 2×2 shifted for energies, which are extrapolated from a Gaussian smearing of 0.2 eV. Each energy had a search for lower electronic states. rev-vdW-DF2's also tested for a magnet, and the other methods have spin only where it found one. Free molecules and solids were relaxed in rev-vdW-DF2 too, in cells and meshes of their own, and each method has one cutoff for them and the slab. Atoms count as bonded within 1.22 times the sum of their covalent radii plus 0.1 Å, and hollows of different stacking aren't told apart. Wavenumbers are with the slab held still, so by the reduced mass the stretch of a bond to one of its atoms is too low, by up to about half where that atom is much the lighter.", "search": "The learned potential PET-MAD relaxed 112 starts, which were made by docking it at random sites. It then tried 96 changes to the lowest. Another learned potential relaxed 144 more starts. DFT relaxed 5 of the proposed structures.", "known_errors": ["Against 9 binding energies of H, O and small molecules on Ru, Rh and Ir, derived from measurements, the mean absolute error was 0.33 eV (29% of the mean size) in rev-vdW-DF2, 0.49 (43%) in r²SCAN+rVV10, 0.33 (29%) in optB88-vdW and 0.29 (25%) in RPBE. In rev-vdW-DF2, all of them were too strong. RPBE's error is mostly that of NH₃ and two alkanes, which it binds too weakly or not at all. In rev-vdW-DF2, 7 differences between them of over 0.2 eV (0.61 on average) were 25% off, and 100% had the right sign. So rev-vdW-DF2 missed our pass mark (0.2 eV and 25%, with differences under 50% off and 85% right in sign). Trends between faces are barely tested. No measured case had a halogen, a precursor or a large ligand, or was on Mo or a compound.", "A random 75 early fragments were searched again, about three times as hard and from another seed. In rev-vdW-DF2 that found a state over 0.1 eV lower (3% of a mean formation energy) in 6 of them, by at most 0.8 eV. The larger ones among them had had about 50 to 65 starts on PET-MAD, where later ones have 112."], "first_starts_that_became_something_else_on_PET-MAD": {"[CH3][C]12[CH][CH][CH][CH]1[SiH]2*": 18, "cyclo[C(CH3)CH(SiH)CHCHCH]*": 4, "[CH3][C]1[CH][CH]2[SiH][CH]2[CH]1*": 2, "(MeCp)* + H* + Si*": 1, "others": 4}, "formation_energy_eV": {"reaction": "6 CH4(g) + SiH4(g) → cyclo[C(CH3)(SiH)CHCHCHCH]* + 10 H2(g)", "rev-vdW-DF2": 4.69, "r²SCAN+rVV10": 5.29, "optB88-vdW": 4.79, "RPBE": 6.92, "range": "2.23 eV, 41% of their mean size (0.60 eV without RPBE)", "signs": "agree"}, "in_rev-vdW-DF2": {"bonded": "Si to 2 Pt; C to 1 Si (×2)", "bonds_to_the_slab_Å": {"Si6–Pt(s)": [2.42, 2.46], "C8–Si(s)": [1.94], "C14–Si(s)": [1.97]}, "own_bonds_Å": {"C1–C5": 1.54, "C5–Si6": 1.93, "Si6–H7": 1.51, "C5–C8": 1.56, "C8–C10": 1.51, "C10–C12": 1.35, "C5–C14": 1.59, "C12–C14": 1.5}, "bader_charge_e": -0.49, "bader_charges_e": {"C1": 0.02, "C5": -0.58, "Si6": 1.82, "C8": -0.59, "C10": -0.05, "C12": -0.05, "C14": -0.57}, "work_function_eV": {"clean": 5.07, "with_it": 4.53}, "d_band_centre_of_the_bonded_atoms_when_clean_eV": -3.4, "largest_move_of_a_slab_atom_Å": 0.33, "poses_and_their_eV_above_it_on_the_structures_mesh": [["Si to 2 Pt; C to 1 Si (×2)", 0.0], ["Si to 2 Pt and 1 Si; C to 1 Si (×2)", 0.03], ["Si to 2 Pt and 1 Si; C to 1 Si (×2)", 0.11], ["Si to 1 Pt and 1 Si; C to 1 Si", 0.54]], "structure_Å": "C1 0.00 0.00 3.51; H2 -0.81 0.26 4.21; H3 0.86 0.64 3.73; H4 0.29 -1.05 3.69; C5 -0.46 0.18 2.05; Si6 1.02 -0.13 0.87; H7 2.03 0.88 1.36; C8 -1.74 -0.67 1.78; H9 -1.73 -1.62 2.33; C10 -2.85 0.27 2.16; H11 -3.88 -0.06 2.31; C12 -2.43 1.55 2.20; H13 -3.07 2.41 2.40; C14 -0.98 1.67 1.86; H15 -0.42 2.38 2.49; Pt(s) -0.09 0.23 -1.25; Pt(s) 2.01 -1.79 -0.64; Si(s) -2.03 -0.99 -0.11; Si(s) -0.86 2.27 -0.02"}, "run_times": ["a search for a fragment's poses with the learned potential PET-MAD (111 atoms): 1,155 s on 16 vCPUs (Intel Xeon).", "relaxations with a learned potential, and not DFT (111 atoms): 23 s on one shared H100.", "rev-vdW-DF2 relaxation of a slab, 6 runs (96 to 111 atoms): 43 to 475 s each on 16 vCPUs (AMD EPYC, Intel Xeon).", "rev-vdW-DF2 single point on a slab, with a search for lower electronic states, 4 runs (96 to 111 atoms): 25 to 354 s each on 16 vCPUs (AMD EPYC).", "r²SCAN+rVV10 single point on a slab, with a search for lower electronic states, 2 runs (96 to 111 atoms): 137 to 368 s each on 16 vCPUs (AMD EPYC, Intel Xeon).", "optB88-vdW single point on a slab, with a search for lower electronic states, 2 runs (96 to 111 atoms): 42 to 50 s each on 16 vCPUs (AMD EPYC).", "RPBE single point on a slab, with a search for lower electronic states, 2 runs (96 to 111 atoms): 25 to 48 s each on 16 vCPUs (AMD EPYC, Intel Xeon).", "rev-vdW-DF2 force constants of an adsorbate by finite differences in the DFT code, 3 runs (111 atoms): 625 to 826 s each on 16 vCPUs (AMD EPYC, Intel Xeon)."]}